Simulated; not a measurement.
{"formula": "SrPdTe", "space_group": "P-6m2", "property": "band gap", "method": {"name": "HSE06, without phonons or spin–orbit coupling, but for the values that name the coupling", "program": "dft", "known_error": "In our tests HSE06 closed several narrow gaps, of up to 0.3 eV, and an optical one of 0.75 eV. A zero can also be false where the real crystal has a lower symmetry."}, "notes": ["The calculation keeps the crystal's symmetry, so it could miss a gap that needs orbitals or charges to order, or atoms to pair."], "structure": {"cell": {"a": 4.61, "c": 4.294}, "sites": [["Sr", "1a", 0, 0, 0], ["Pd", "1d", "1/3", "2/3", 0.5], ["Te", "1f", "2/3", "1/3", 0.5]], "relaxed_in": "r²SCAN+rVV10", "starting_structure": "a calculated one from the Alexandria database"}, "values": {"band_gap_eV": 0.0, "band_gap_with_spin_orbit_eV": 0.0}, "ground_state": {"method": "r²SCAN+rVV10", "program": "dft", "energy_above_hull_meV_per_atom": 83, "band_gap_eV": 0.0, "band_gap_with_spin_orbit_eV": 0.0, "magnetic_order": "none"}, "notes_on_the_results": {"notes": ["The bands touch, cross or nearly do, so any gap is under 0.05 eV.", "The band edges aren't followed once the gap has closed, so how far the bands overlap or have crossed is unknown.", "When HSE06 is made self-consistent with spin–orbit coupling, any gap is still under 0.05 eV.", "The remaining notes are on the crystal's structure and ground state.", "Another structure of this formula, one from Alexandria in space group P6_3/mmc, lies 16 meV per atom below the crystal."]}, "run_times": {"this_property": ["HSE06 single point with band energies (3 atoms, 252 k-points, bands at 3 k-points): 20 s on 16 vCPUs (Intel Xeon).", "HSE06 single point (3 atoms, 252 k-points): 12 s on 16 vCPUs (Intel Xeon).", "HSE06+SOC single point with band energies (3 atoms, 252 k-points, bands at 2 k-points): 2.4 min on 16 vCPUs (Intel Xeon).", "Together these used 47 vCPU-minutes."]}}